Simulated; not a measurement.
{"formula": "Sc2Si2O7", "space_group": "C2/m", "property": "Bader charges", "method": {"name": "r²SCAN, with Bader's analysis of the density", "program": "our DFT code", "known_error": "In our tests on over 100 crystals, our DFT code's and VASP's mean charges of an element differed by 0.01 e in the median, and by about 0.3 e at most, in perchlorates, where our DFT code's match a calculation with all the electrons."}, "notes": ["Sites are numbered by element in the order of the structure's list, and are given only where an element's atoms differ by 0.05 e or more.", "A Bader charge is not an oxidation state: in a salt it's usually smaller, and in an alloy it also counts how the atoms share the space.", "Our own script averages the atoms' charges, and gives any maximum of the density on a bond between two like atoms of a non-metal or metalloid to those atoms.", "The remaining notes are on the crystal's structure and ground state.", "The gap in r²SCAN is typically 20 to 30% too narrow, by our tests."], "structure": {"cell": {"a": 6.514, "b": 8.499, "c": 4.688, "beta": 102.8}, "sites": [["Sc", "4g", 0, 0.3097, 0], ["Si", "4i", 0.224, 0, 0.408], ["O", "2c", 0, 0, 0.5], ["O", "4i", 0.3939, 0, 0.7205], ["O", "8j", 0.236, 0.1576, 0.2132]], "relaxed_in": "r²SCAN", "starting_structure": "a measured one from the Crystallography Open Database"}, "values": {"mean_charges_e": {"Sc": 2.17, "Si": 3.34, "O": -1.57}, "charges_of_unlike_sites_e": {"O1": -1.71, "O2": -1.55, "O3": -1.55}, "mean_basin_volumes_Å3": {"Sc": 8.8, "Si": 2.7, "O": 14.8}}, "ground_state": {"method": "r²SCAN", "program": "our DFT code", "energy_above_hull_meV_per_atom": 0, "magnetic_order": "none"}, "run_times": {"this_property": ["Our DFT code, r²SCAN single point with Bader charges (11 atoms, 324 k-points): 43 s on 4 vCPUs (Intel Xeon)."]}}